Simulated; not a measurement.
{"formula": "Ag2CdSnSe2S2", "space_group": "Fmm2", "property": "second-order optical susceptibility", "method": {"name": "r²SCAN perturbation theory to third order, for the electrons at low frequency with the ions held, on the structure from r²SCAN+rVV10", "program": "The DFT code, with our own scripts for the figures over directions", "known_error": "The error of these figures isn't known, since our tests against measurement counted no such run."}, "notes": ["The response has local fields but no excitons, and keeps r²SCAN's own gap, which is about 0.3 eV on its k-mesh, though a mesh can miss the band edges.", "A direction in square brackets is a lattice vector's.", "Where a cation has a lone pair, as Pb, Bi and Sn can, r²SCAN can greatly overstate the polar distortion, as it did in PbTiO₃ and Sn₂P₂S₆.", "The values leave out spin–orbit coupling.", "The remaining notes are on the crystal's structure and ground state.", "The ground state's two gaps alone don't show whether spin–orbit coupling has inverted the bands.", "r²SCAN+rVV10 puts Cu's and Ag's filled d levels too high, so such a compound's gap is typically 0.6 to 1.1 eV too narrow, and can close."], "caution": "Some of these results are doubtful; see the notes after them.", "structure": {"cell": {"a": 8.147, "b": 8.372, "c": 12.096}, "sites": [["Ag", "8b", 0.25, 0.25, 0], ["Cd", "4a", 0, 0, 0.2307], ["Sn", "4a", 0, 0, 0.7364], ["Se", "8c", 0, 0.2445, 0.8604], ["S", "8d", 0.2376, 0, 0.6143]], "relaxed_in": "r²SCAN+rVV10", "starting_structure": "a calculated one from the Open Quantum Materials Database"}, "values": {"powder_d_pm_per_V": null, "largest_d_with_pump_and_harmonic_polarised_alike_pm_per_V": null}, "ground_state": {"method": "r²SCAN+rVV10", "program": "dft", "energy_above_hull_meV_per_atom": 24, "magnetic_order": "none"}, "notes_on_the_results": {"notes": ["This run failed a check, so its figures are only in these notes, as calculated, and aren't given as values. In r²SCAN+rVV10 the least direct gap is only 0.31 eV, which is too small for us to rely on a response of third order.", "d = χ⁽²⁾/2 in pm/V, with x, y and z along a, b and c: d₃₂ = +51.7, d₃₁ = −13.2, d₃₃ = +12.9, and symmetry gives the rest.", "Kurtz and Perry's root mean square over orientations, as for a powder, is 34.6 pm/V. With the pump and its harmonic polarised alike, d reaches 62.3 pm/V, along [021].", "The electrons' refractive index at low frequency is 2.833 for light polarised along a, 2.859 along b and 2.851 along c. Miller's ratio, the powder's d over the cube of the mean susceptibility of 7.11, is 0.096 pm/V. The run bounds its own numerical error at 0.25 pm/V in an entry of d."]}, "run_times": {"this_property": ["r²SCAN DFPT Raman tensors and χ⁽²⁾ with their ground state (8 atoms, 4×4×4 k-mesh, 7×7×7 k-mesh for the density and further k-points of its own for the field's response): 13 min on 16 vCPUs (AMD EPYC)."]}}